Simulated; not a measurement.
{"formula": "La2Rh4Ga3Al", "space_group": "P-4m2", "property": "orbital make-up of the electronic states", "method": {"name": "r²SCAN, with Löwdin's projections of the states", "program": "our DFT code", "known_error": "In our tests on 61 crystals, our DFT code and VASP agreed within 0.05 eV on a centre and 1 point on a share nine times in ten, but another choice of orbitals often changes a share by 10 to 60% of itself, and typically moves a centre by 0.1 eV, or by 0.3 for an early metal's d and 0.7 for a metal's p."}, "notes": ["Our DFT code projects the states on free atoms' orbitals, made orthogonal by Löwdin's method, and our own script averages over energy, so counts and shares are approximate.", "A shell's centre is the mean energy of the middle 80% of its filled states, over all its element's atoms, and its marks are the means around their 10% and 90% points. Its count includes its share of the bonds, so a formally empty shell has one too.", "Energies are from the Fermi level, and states are counted down to −12 eV, or −17 for La 5d, Ga 4s, Ga 4p and Al 3p. A shell may have gaps between its marks, so its centre is a mean and needn't be a level. Weight in a distant band can pull a mark far out, and the centre too.", "Densities of states are of both spins, and are converged to about 5%, except beside narrow peaks and in dips. Those at the Fermi level are averaged over about 0.1 eV, so beside a steep edge they take in its tail.", "The rest of the states lies in shells that aren't named, such as most elements' outer s, or in no orbital, as between the atoms. Most metals' empty p shells aren't projected on, so their neighbours' counts and shares take in part of that weight.", "The d shell of La is wide enough to take in part of the neighbours' states, so its weight in the filled states and at the Fermi level can be too high.", "The f shell of La is empty in the free atom, so its count is mixed in from other states, and its weight in the filled states and at the Fermi level depends much on the projection."], "values": {"filled_shells": {"La 5d": {"electrons_per_atom": 1.9, "centre_eV": -2.73, "lower_mark_eV": -6.6, "upper_mark_eV": -0.4}, "La 4f": {"electrons_per_atom": 0.2, "centre_eV": -1.89, "lower_mark_eV": -4.3, "upper_mark_eV": -0.3}, "Rh 4d": {"electrons_per_atom": 8.4, "centre_eV": -2.52, "lower_mark_eV": -4.1, "upper_mark_eV": -1.3}, "Ga 4s": {"electrons_per_atom": 1.1, "centre_eV": -6.89, "lower_mark_eV": -8.0, "upper_mark_eV": -2.8}, "Ga 4p": {"electrons_per_atom": 2.0, "centre_eV": -2.88, "lower_mark_eV": -5.1, "upper_mark_eV": -0.5}, "Al 3p": {"electrons_per_atom": 1.8, "centre_eV": -3.23, "lower_mark_eV": -7.0, "upper_mark_eV": -0.5}}, "states_at_the_fermi_level_per_eV_per_atom": 0.45, "mean_states_per_eV_per_atom_in_ranges_from_the_fermi_level": {"−1.5 to 0 eV": 0.53, "−0.3 to 0 eV": 0.49, "0 to 0.3 eV": 0.5, "0 to 1.5 eV": 0.61}, "shares_at_the_fermi_level_percent": {"Rh 4d": 30, "La 5d": 24, "Ga 4p": 22, "Al 3p": 10, "Ga 4s": 3, "La 4f": 3, "the rest": 8}, "states_at_the_fermi_level_per_eV_per_atom_of_its_element": {"La 5d": 0.53, "La 4f": 0.07, "Rh 4d": 0.33, "Ga 4s": 0.051, "Ga 4p": 0.33, "Al 3p": 0.45}}, "structure": {"cell": {"a": 4.311, "c": 10.123}, "sites": [["La", "2g", 0, 0.5, 0.2383], ["Rh", "1a", 0, 0, 0], ["Rh", "1b", 0.5, 0.5, 0], ["Rh", "2g", 0, 0.5, 0.6277], ["Ga", "1c", 0.5, 0.5, 0.5], ["Ga", "2g", 0, 0.5, 0.8779], ["Al", "1d", 0, 0, 0.5]], "relaxed_in": "r²SCAN", "starting_structure": "a calculated one from the Alexandria database"}, "ground_state": {"method": "r²SCAN", "program": "our DFT code", "energy_above_hull_meV_per_atom": 44, "magnetic_order": "none"}, "notes_on_the_results": {"notes": ["Within 1.5 eV of the Fermi level the density of states, per eV and atom and averaged over about 0.1 eV, is highest (0.87) at −1.30 eV. Within 1.5 eV of the Fermi level it is lowest (0.33) at −0.85 eV."]}, "run_times": {"this_property": ["Our DFT code, r²SCAN single point with density of states (10 atoms, 256 k-points, 1,575-point k-mesh for the density of states): 32 s on 16 vCPUs (AMD EPYC)."]}}